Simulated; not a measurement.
{"formula": "PaHCl", "space_group": "R-3m", "property": "electric field gradients and quadrupole couplings", "method": {"name": "r²SCAN+rVV10", "program": "dft", "known_error": "In our tests on 74 crystals, none a known magnet or with a U, 83 quadrupole couplings lay typically 10% from the measured ones, but small ones can be far off, and in four salts with nearly degenerate d orbitals Fe's Mössbauer splittings were mostly 1.6 to 3 times too large."}, "notes": ["The gradients are for atoms at rest. Vzz is the tensor's principal value of largest size. A coupling is the size of eQVzz/h, for the isotope's tabulated quadrupole moment Q (Stone, IAEA, INDC(NDS)-0833, 2021).", "Spin–orbit coupling is left out, which can move the gradients at and beside Pa. In our tests it moved some heavy elements' by next to nothing, and Bi's in Bi₂Se₃ by over half.", "The gradients are those of the magnetic state, whose order, uneven filling of the orbitals or slight distortion can give a site a gradient or an asymmetry that the structure's symmetry forbids. Where it makes a site's atoms differ, the largest is given. An NQR line leaves out the hyperfine field of that order, which would split it.", "Our tests had no ²H.", "The remaining notes are on the crystal's structure and ground state.", "Few compounds of Pa have been made, so a missing competing phase is likelier than usual.", "A partly filled 5f shell has several states in r²SCAN, and a calculation can end in one that is up to 0.1 eV per atom above the lowest, with another gap and another ranking of the magnetic orders. In our tests, r²SCAN's volumes for metals with moments on uranium, plutonium or americium ran from 6% too small to 15% too large.", "The ground state's moments on protactinium are the spins alone, without the orbital moments that spin–orbit coupling brings. The real moments on protactinium, and their order, may be quite different, and in many such metals they vanish.", "DFT can miss strong correlation in the 5f bands of protactinium, so the real states at the Fermi level may be quite different.", "Without a U, r²SCAN+rVV10 can turn an insulating oxide or halide with moments into a metal.", "r²SCAN+rVV10 can give a metal moments that are too large, or that the real one lacks, and can choose the wrong order."], "caution": "Some of these results are doubtful; see the notes after them.", "values": {"sites": {"Pa": {"Vzz_1e21_V_per_m2": null}, "H": {"Vzz_1e21_V_per_m2": 0.1, "asymmetry": 0.0, "isotope": "2H", "quadrupole_coupling_size_MHz": 0.0071, "highest_NQR_line_MHz": 0.0053}, "Cl": {"Vzz_1e21_V_per_m2": 2.52, "asymmetry": 0.0, "Vzz_axis": "along c", "isotope": "35Cl", "quadrupole_coupling_size_MHz": 4.98, "highest_NQR_line_MHz": 2.49}}}, "structure": {"cell": {"a": 3.41, "c": 31.467}, "sites": [["Pa", "6c", 0, 0, 0.2212], ["H", "6c", 0, 0, 0.1487], ["Cl", "6c", 0, 0, 0.3815]], "relaxed_in": "r²SCAN+rVV10", "starting_structure": "a calculated one from the Alexandria database"}, "ground_state": {"method": "r²SCAN+rVV10", "program": "dft", "energy_above_hull_meV_per_atom": 73, "magnetic_order": "ferromagnetic", "kind_of_order_is_decided_in_this_method": false}, "notes_on_the_results": {"notes": ["In 10²¹ V/m², Vzz comes out as −39.4 (asymmetry 0.00) at Pa. That isn't given as a value, since the f shell may be partly filled, and this calculation can't be relied on for which of its orbitals are filled.", "By Löwdin's projections, Cl's p orbital along the axis of Vzz holds 1.72 electrons, and the two across it 1.74 each on average. These counts move charge from anions to cations, so they compare only between sites with like neighbours, and to about 0.03 electron. In our tests an imbalance of under 0.2 electron followed the gradient poorly.", "At H, a coarser mesh of k-points may change the gradient by up to a quarter, or by 0.04 × 10²¹ V/m² where it is small.", "The remaining notes are on the crystal's structure and ground state.", "The magnetic order is undecided, since the lowest states are too close to rank with confidence."]}, "run_times": {"this_property": ["r²SCAN+rVV10 single point with electric field gradients, 2 runs (6 atoms, spin-polarised): 32 s (4,563 k-points) and 63 s (2,000 k-points) on 16 vCPUs.", "r²SCAN+rVV10 single point (6 atoms, 1,024 k-points, spin-polarised): 27 s on 16 vCPUs (Intel Xeon).", "Together these used 33 vCPU-minutes."]}}